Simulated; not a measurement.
{"material": "amorphous Al₅₉Si₄₁ oxide", "nominal_atomic_percent": {"Al": 21.81, "O": 63.03, "Si": 15.16}, "how_its_cells_were_made": "The learned potential PET-MAD-S 1.6 cooled 6 melts of about 100 atoms (starting temperature 3800 to 4400 K) at 83 to 97 K/ps, with its pressure corrected to DFT's, to 45% of their starting temperature, and then to 300 K in a few ps. VASP, in r²SCAN+rVV10 without spin, then relaxed each glass's atoms and volume at 0 K. Springs kept the hot anions from pairing. So fast a quench leaves more disorder than a real glass has, and the composition may really crystallise or unmix.", "cells": 6, "density": {"method": "The volume that VASP's r²SCAN+rVV10 gave after the learned potential's quench.", "known_error": "It was 4% from the measured density (root mean square) in 45 oxide glasses and dense films.", "g_per_cm3": 2.71}, "thermal_conductivity": {"method": "Calculated by the harmonic theory of Allen and Feldman, in r²SCAN+rVV10 without spin, by our plane-wave PAW DFT code. That relaxed each cell's atoms again at its volume, to 0.003 eV/Å, and found its force constants by perturbation theory, at 500 eV and Γ. They were interpolated to 4×4×4 wavevectors, with the long-ranged forces of the Born charges. A mode's diffusivity sums its couplings to the others by the heat flux, and we gave that sum's delta function a Gaussian's standard deviation of 1.5 to 1.6 meV, which is four spacings of the lower half of the modes. The modes have Bose–Einstein statistics, and the structure is frozen at every temperature. Anharmonicity, the long free paths of sound waves, any electrons' heat and a film's interfaces are left out.", "known_error": "It usually reads low, and it failed its check on films. For about 55 bulk oxide glasses at room temperature, it gave a median 0.8 of the measured value, and 0.65 to 1.1 for eight in ten. About a quarter of those were measured as diffusivities, which we multiplied by our own heat capacities. For 19 oxide and nitride films the median was 0.8 too, but that range was 0.5 to 1.6, and it predicted the changes between one laboratory's films no better than assuming none. In–Zn and In–Ga–Zn oxides read 0.45 to 0.75, and no oxide of Hf or Zr could be checked. Other temperatures are nearly unchecked, and the cold values can be much lower still, as Si₃N₄'s was at 100 K.", "numerical_tests": "In tests on three to fourteen oxide cells each, other k-points, a higher cutoff or HSE06 moved the value at 300 K by under 2%. Twice the atoms moved Al₂O₃'s by 2%, and SiO₂'s by −1 ± 8%. VASP's force constants, with our own sum, agreed within 3% in two cells.", "at_300_k_w_per_m_k": 1.07, "its_standard_error_over_the_cells": 0.02, "by_cell_at_300_k_w_per_m_k": {"1": 1.04, "2": 1.06, "3": 1.15, "4": 0.988, "5": 1.12, "6": 1.07}, "thermal_diffusivity_at_300_k_mm2_per_s": 0.517, "by_temperature_w_per_m_k": {"100 K": 0.464, "150 K": 0.69, "200 K": 0.856, "250 K": 0.979, "300 K": 1.07, "400 K": 1.19, "500 K": 1.27, "600 K": 1.31}}, "minimum_thermal_conductivity": {"method": "Cahill and Pohl's formula, for comparison, with the speeds of sound from Voigt's averages of VASP's r²SCAN+rVV10 elastic constants. For those a learned potential proposed how the ions follow a strain.", "known_error": "For about 75 oxides and nitrides, the value at 300 K was a median 1.0 times the measured one, and 0.7 to 1.6 for eight in ten. Such cells' Young's moduli average about a fifth under the measured ones, so the speeds are probably a tenth low.", "longitudinal_and_transverse_speeds_km_per_s": [6.74, 3.91], "at_300_k_w_per_m_k": 1.2, "at_high_temperature_w_per_m_k": 1.5}, "thermodynamics": {"method": "Our harmonic sums over the same r²SCAN+rVV10 modes of our DFT code, at constant volume.", "known_error": "They weren't checked against measurements. They leave out anharmonicity, expansion, the glass transition and the configurational entropy.", "heat_capacity_j_per_g_k": {"100 K": 0.246, "150 K": 0.409, "200 K": 0.551, "250 K": 0.668, "300 K": 0.765, "400 K": 0.905, "500 K": 0.995, "600 K": 1.06}, "vibrational_entropy_at_300_k_j_per_k_and_mole_of_atoms": 13.7, "zero_point_energy_mev_per_atom": 97.0}, "vibrations": {"method": "Our sums over the same harmonic r²SCAN+rVV10 modes and Allen–Feldman diffusivities of our DFT code, with the cells pooled. A participation ratio is 1 where all atoms share a mode's energy equally.", "known_error": "They weren't checked against measurements. In four cells of various glasses, VASP's wavenumbers agreed within about 5 cm⁻¹ (root mean square). So small a cell describes the lowest band poorly, and overstates a localised mode's participation ratio.", "columns": ["per cent of the modes", "their mean diffusivity in mm²/s", "per cent of the conductivity at 300 K", "their mean participation ratio at Γ", "per cent of the infrared intensity at Γ, by the Born charges of every cell"], "by_wavenumber_per_cm": {"0 to 100": [3.9, 1.018, 12.2, 0.4, 0.2], "100 to 200": [11.7, 0.706, 24.6, 0.48, 1.4], "200 to 300": [13.4, 0.591, 22.0, 0.48, 3.1], "300 to 400": [13.7, 0.499, 17.0, 0.49, 6.9], "400 to 500": [11.4, 0.392, 9.7, 0.46, 9.3], "500 to 600": [8.9, 0.351, 5.6, 0.39, 8.1], "600 to 700": [8.4, 0.338, 4.2, 0.35, 12.2], "700 to 800": [8.2, 0.255, 2.5, 0.29, 11.9], "800 to 900": [5.5, 0.19, 1.0, 0.17, 11.6], "900 to 1000": [4.5, 0.123, 0.4, 0.1, 9.5], "1000 to 1100": [5.8, 0.164, 0.5, 0.12, 13.9], "1100 to 1200": [4.1, 0.257, 0.4, 0.1, 10.8], "1200 to 1300": [0.6, 0.141, 0.0, 0.04, 1.2]}}, "dielectric_response": {"method": "Perturbation theory in r²SCAN+rVV10 by our DFT code, on a shifted 2×2×2 mesh, with the ions' part from the harmonic modes at Γ. One soft mode can dominate that part in a cell, so these are medians over every cell.", "known_error": "These weren't themselves checked against measurements. In 356 oxide cells both constants were a median 2% above those of a method in VASP, whose static constant erred by about 25% against measured oxides. That one was 1.6 to 1.8 times too high for five of nine films with much La or Zr, and only 0.4 to 0.6 of the four highest measured constants, those of Nb₂O₅, SrTa₂O₆, LaLuO₃ and a bismuth borate.", "electronic_dielectric_constant": 2.48, "static_dielectric_constant": 6.19, "mean_born_charges_e": {"Al": 2.72, "O": -1.7, "Si": 3.15}}, "run_times": ["r²SCAN+rVV10 relaxation, perturbation theory with a field and Allen–Feldman sums in our DFT code, 6 runs (100 to 103 atoms): 316 to 411 s each on 16 vCPUs (AMD EPYC)."]}